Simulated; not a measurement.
{"material": "amorphous Sn₈₀Hf₂₀ oxide", "nominal_atomic_percent": {"Hf": 6.67, "O": 66.67, "Sn": 26.67}, "how_its_cells_were_made": "The learned potential PET-MAD-S 1.6 cooled 6 melts of about 102 atoms (starting temperature 3400 to 3800 K) at 76 to 83 K/ps, with its pressure corrected to DFT's, to 45% of their starting temperature, and then to 300 K in a few ps. VASP, in r²SCAN+rVV10 without spin, then relaxed each glass's atoms and volume at 0 K. Springs kept the hot anions from pairing. So fast a quench leaves more disorder than a real glass has, and the composition may really crystallise or unmix.", "cell": "Number 5 of 6. One cell's values scatter about the glass's.", "atoms_in_the_cell": {"Hf": 7, "O": 68, "Sn": 27}, "structure": {"method": "A learned potential's quench, last relaxed in r²SCAN+rVV10 by our DFT code.", "cubic_cell_side_angstrom": 10.836, "positions_angstrom": {"Hf": [[4.5, 2.46, 3.46], [0.38, 3.37, 0.9], [8.6, 7.18, 5.1], [8.61, 6.34, 8.34], [1.2, 7.46, 7.18], [3.08, 8.16, 0.16], [6.58, 4.62, 10.06]], "O": [[0.47, 4.17, 5.43], [10.14, 2.99, 7.55], [8.43, 4.43, 9.14], [10.63, 6.85, 5.55], [3.9, 1.86, 9.93], [7.1, 10.58, 7.59], [2.68, 1.42, 3.46], [9.14, 9.11, 4.26], [7.07, 2.55, 10.1], [5.02, 3.85, 0.38], [5.49, 10.65, 5.18], [7.87, 2.32, 7.13], [8.04, 5.62, 6.4], [9.3, 6.01, 3.39], [2.5, 3.06, 7.99], [5.0, 2.05, 7.45], [5.15, 5.6, 5.98], [6.41, 2.23, 2.33], [10.72, 6.02, 8.04], [2.05, 6.65, 1.03], [2.23, 5.55, 6.95], [9.49, 6.86, 10.21], [6.74, 6.4, 9.05], [9.31, 3.19, 1.58], [6.86, 6.04, 3.84], [7.87, 8.95, 9.63], [8.4, 3.51, 4.59], [10.65, 5.35, 1.01], [2.34, 6.26, 4.12], [2.95, 0.03, 6.3], [4.59, 6.96, 1.78], [0.51, 7.63, 2.92], [6.83, 8.31, 4.88], [4.09, 8.28, 4.54], [3.11, 3.18, 5.05], [5.75, 8.22, 7.42], [5.79, 2.84, 4.99], [4.26, 4.39, 3.12], [1.71, 7.68, 9.38], [1.19, 4.48, 9.61], [1.51, 8.84, 5.6], [7.18, 5.48, 0.89], [0.97, 3.99, 2.9], [10.47, 2.34, 10.15], [8.63, 7.97, 7.07], [6.36, 9.23, 2.39], [0.1, 9.11, 7.82], [2.5, 3.78, 0.76], [3.7, 5.98, 10.15], [8.68, 8.15, 1.73], [4.35, 10.28, 8.26], [7.77, 1.0, 4.77], [1.44, 0.52, 8.5], [2.05, 10.02, 0.06], [3.23, 9.12, 2.11], [4.28, 1.13, 1.76], [9.36, 0.39, 9.2], [10.08, 9.97, 0.62], [3.27, 7.74, 7.26], [6.33, 10.76, 10.73], [0.84, 1.65, 6.0], [8.39, 0.09, 2.34], [9.74, 0.09, 6.4], [4.8, 8.24, 9.96], [1.09, 10.18, 3.18], [4.99, 4.61, 8.57], [1.07, 1.4, 1.08], [10.19, 1.76, 3.91]], "Sn": [[3.39, 5.08, 5.36], [9.5, 2.07, 5.83], [0.94, 10.58, 6.59], [5.56, 1.78, 0.39], [3.35, 1.19, 8.04], [2.48, 0.19, 1.84], [8.95, 9.77, 7.87], [4.33, 9.29, 6.35], [3.64, 5.27, 1.43], [7.92, 9.73, 0.69], [3.36, 3.88, 9.67], [0.39, 0.36, 10.24], [8.37, 2.2, 2.96], [1.27, 2.56, 4.3], [10.22, 9.32, 2.59], [2.2, 8.39, 3.72], [7.29, 10.06, 4.01], [6.78, 4.58, 5.23], [6.34, 1.26, 6.34], [8.81, 2.42, 9.0], [0.35, 5.67, 3.96], [0.85, 4.18, 7.53], [6.01, 9.56, 9.02], [5.63, 7.57, 3.35], [8.88, 6.18, 1.37], [0.62, 6.3, 10.26], [4.76, 6.69, 8.39]]}}, "density": {"method": "The volume that VASP's r²SCAN+rVV10 gave after the learned potential's quench.", "known_error": "It was 4% from the measured density (root mean square) in 45 oxide glasses and dense films.", "g_per_cm3": 7.23}, "thermal_conductivity": {"method": "Calculated by the harmonic theory of Allen and Feldman, in r²SCAN+rVV10 without spin, by our plane-wave PAW DFT code. That relaxed the cell's atoms again at its volume, to 0.003 eV/Å, and found its force constants by perturbation theory, at 500 eV and Γ. They were interpolated to 4×4×4 wavevectors, with the long-ranged forces of the Born charges. A mode's diffusivity sums its couplings to the others by the heat flux, and we gave that sum's delta function a Gaussian's standard deviation of 1.1 meV, which is four spacings of the lower half of the modes. The modes have Bose–Einstein statistics, and the structure is frozen at every temperature. Anharmonicity, the long free paths of sound waves, any electrons' heat and a film's interfaces are left out.", "known_error": "It usually reads low, and it failed its check on films. For about 55 bulk oxide glasses at room temperature, it gave a median 0.8 of the measured value, and 0.65 to 1.1 for eight in ten. About a quarter of those were measured as diffusivities, which we multiplied by our own heat capacities. For 19 oxide and nitride films the median was 0.8 too, but that range was 0.5 to 1.6, and it predicted the changes between one laboratory's films no better than assuming none. In–Zn and In–Ga–Zn oxides read 0.45 to 0.75, and no oxide of Hf or Zr could be checked. Other temperatures are nearly unchecked, and the cold values can be much lower still, as Si₃N₄'s was at 100 K.", "at_300_k_w_per_m_k": 0.835, "along_x_y_and_z_at_300_k_w_per_m_k": [0.898, 0.836, 0.773], "by_temperature_w_per_m_k": {"100 K": 0.421, "150 K": 0.577, "200 K": 0.693, "250 K": 0.776, "300 K": 0.835, "400 K": 0.909, "500 K": 0.95, "600 K": 0.975}}, "dielectric_response": {"method": "Perturbation theory in r²SCAN+rVV10 by our DFT code, on a shifted 2×2×2 mesh, with the ions' part from the harmonic modes at Γ. One soft mode can dominate that part in a cell.", "known_error": "These weren't themselves checked against measurements. In 356 oxide cells both constants were a median 2% above those of a method in VASP, whose static constant erred by about 25% against measured oxides. That one was 1.6 to 1.8 times too high for five of nine films with much La or Zr, and only 0.4 to 0.6 of the four highest measured constants, those of Nb₂O₅, SrTa₂O₆, LaLuO₃ and a bismuth borate.", "electronic_dielectric_constant": 4.32, "static_dielectric_constant": 15.6, "mean_born_charges_e": {"Hf": 4.98, "O": -2.17, "Sn": 4.17}}, "run_times": ["r²SCAN+rVV10 relaxation, perturbation theory with a field and Allen–Feldman sums in our DFT code (102 atoms): 660 s on 16 vCPUs (AMD EPYC)."]}